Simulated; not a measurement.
{"formula": "Ca2Cu7Al", "space_group": "P-4m2", "property": "plasma frequency and Fermi velocity", "method": {"name": "r²SCAN", "program": "The DFT code and BoltzTraP2 26.3.1", "known_error": "In our tests on 28 metals, its plasma frequencies missed the measured ones by 13% in the median and were mostly too high, most of all in the magnets Fe and FeSn, at 1.7 and 2.6 times the measured."}, "notes": ["BoltzTraP2 interpolated the bands from 819 irreducible k-points. The sums over the Fermi surface are at 300 K, without spin–orbit coupling. The plasma frequency is Drude's, unscreened. All electrons are taken to have one mean free path λ, which isn't calculated. Correlations that make electrons heavier are left out."], "structure": {"cell": {"a": 3.929, "c": 10.611}, "sites": [["Ca", "2g", 0, 0.5, 0.2416], ["Cu", "1a", 0, 0, 0], ["Cu", "1b", 0.5, 0.5, 0], ["Cu", "1c", 0.5, 0.5, 0.5], ["Cu", "2g", 0, 0.5, 0.6407], ["Cu", "2g", 0, 0.5, 0.867], ["Al", "1d", 0, 0, 0.5]], "relaxed_in": "r²SCAN", "starting_structure": "a calculated one from the Alexandria database"}, "values": {"plasma_frequency_eV": 5.58, "rms_fermi_velocity_1e5_m_per_s": 6.95, "resistivity_times_mean_free_path_1e-16_ohm_m2": 11.7, "lowest_plasma_frequency_eV": 5.06, "highest_plasma_frequency_eV": 5.83, "resistivity_times_mean_free_path_along_best_axis_1e-16_ohm_m2": 10.7, "resistivity_times_mean_free_path_along_worst_axis_1e-16_ohm_m2": 14.3}, "ground_state": {"method": "r²SCAN", "program": "dft", "energy_above_hull_meV_per_atom": 105, "magnetic_order": "none"}, "notes_on_the_results": {"notes": ["The plasma frequency is 5.83 eV in the ab plane and 5.06 along c, with a root mean square of 5.58. On their own k-mesh, these sums have 0.40 states per eV and atom at the Fermi level.", "The resistivity times λ is 10.7 × 10⁻¹⁶ Ω m² in the ab plane and 14.3 along c, with a harmonic mean of 11.7."]}, "run_times": {"this_property": ["r²SCAN single point with band energies (10 atoms, 294 k-points, bands at 56 k-points): 25 s on 4 vCPUs (Intel Xeon).", "r²SCAN single point with band energies, 6 runs (10 atoms, 294 k-points): from 18 s (bands at 140 k-points) to 59 s (bands at 315 k-points) on 16 vCPUs, summing to 3.5 min.", "BoltzTraP2, band interpolation and Boltzmann transport, 4 runs (10 atoms): from 13 s (9 bands, 56 irreducible k-points) to 29 s (10 bands, 819 irreducible k-points) on 4 vCPUs (AMD EPYC), summing to 76 s.", "Together these used 62 vCPU-minutes."]}}